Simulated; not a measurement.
{"formula": "Fr2AgAuCl6", "space_group": "I4/mmm", "property": "band gap", "method": {"name": "HSE06, without phonons or spin–orbit coupling, but for the values that name the coupling", "program": "dft", "known_error": "In our one test on a compound with trivalent Cu, Ag or Au, the mixed-valent AgO, HSE06's gap was a few tenths of an eV narrower than the measured one, though it often overstates other metals' gaps between d levels."}, "notes": ["HSE06's band edges were sought on its k-mesh, at points where the ground state's bands lie at or near their edges, and where its own levels pointed to a narrower gap. So a place that symmetry doesn't fix is usually taken from those bands, and is only rough.", "The change that spin–orbit coupling makes to the gap is from HSE06 made self-consistent with it.", "Coordinates of k are in the reciprocal axes of the conventional cell.", "The remaining notes are on the crystal's structure and ground state.", "Rough estimates, from structures that learned potentials relaxed, put some other structures of this formula higher, and DFT didn't calculate them.", "Nearly all the compounds of Fr from which the hull is built are copies of like elements' compounds, so a missing competing phase is likelier than usual."], "structure": {"cell": {"a": 7.253, "c": 11.071}, "sites": [["Fr", "4d", 0, 0.5, 0.25], ["Ag", "2a", 0, 0, 0], ["Au", "2b", 0, 0, 0.5], ["Cl", "4e", 0, 0, 0.2165], ["Cl", "8h", 0.2716, 0.2716, 0]], "relaxed_in": "r²SCAN+rVV10", "starting_structure": "a guess, made by putting other elements into another crystal's structure, with its cell estimated from like compounds, by learned potentials and a fit to DFT's volumes"}, "values": {"band_gap_eV": 1.14, "gap_type": "indirect", "valence_top_at": "near k = (0.33, 0, 0)", "conduction_bottom_at": "near k = (0.5, 0, 0)", "least_direct_gap_eV": 1.23, "least_direct_gap_at": "near k = (0.44, 0, 0)", "band_gap_with_spin_orbit_eV": 1.19, "least_direct_gap_with_spin_orbit_eV": 1.28}, "ground_state": {"method": "r²SCAN+rVV10", "program": "dft", "energy_above_hull_meV_per_atom": 0, "band_gap_eV": 0.58, "band_gap_with_spin_orbit_eV": 0.6, "magnetic_order": "none"}, "notes_on_the_results": {"notes": ["At their nearest, the two edges' k-points lie 0.14 Å⁻¹ apart.", "In hindsight, the test on AgO probably shows no error of HSE06's."]}, "run_times": {"this_property": ["HSE06 single point with band energies (10 atoms, 75 k-points, bands at 4 k-points): 31 s on 32 vCPUs (AMD EPYC).", "HSE06 single point with band energies (10 atoms, 16 k-points, bands at 2 k-points): 11 s on 16 vCPUs (Intel Xeon).", "HSE06+SOC single point with band energies (10 atoms, 16 k-points, bands at 2 k-points): 2.8 min on 32 vCPUs (AMD EPYC).", "Together these used 1.8 vCPU-hours."]}}